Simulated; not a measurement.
{"formula": "Sb", "space_group": "R-3m", "property": "the elastic constants, and the bulk, shear and Young's moduli", "method": {"name": "small strains, starting from the crystal as relaxed in BLYP", "program": "our DFT code", "run_in": "BLYP", "as_run": ["Our DFT code strained the relaxed crystal, in BLYP."], "by_quantity": ["elastic constant C₁₁, elastic constant C₁₂, elastic constant C₁₃, elastic constant C₃₃, elastic constant C₄₄, elastic constant C₆₆: BLYP; from a calculation that gave no moduli"], "in_general": "The cell is strained slightly along each independent direction, its atoms are relaxed, and the elastic constants are read from the stresses, in the ground state's own method and magnetic order. The moduli are Hill's means for a dense polycrystal at 0 K. They say how a perfect crystal gives at first, and nothing of when it yields or breaks. Our DFT code, VASP or ABINIT gives the forces and stresses, and our own scripts fit the constants to them. Outside our DFT code they also relax the atoms, and they correct VASP's stress for its cutoff."}, "notes": ["Our DFT code strained the relaxed crystal, in BLYP."], "caution": "Some of these results are doubtful; see the notes after them.", "structure": {"cell": {"a": 4.255, "c": 31.653}, "sites": [["Sb", "6c", 0, 0, 0.1922]], "relaxed_in": "BLYP", "starting_structure": "a measured one from the Crystallography Open Database"}, "values": {"bulk_modulus_in_GPa": null, "shear_modulus_in_GPa": null, "Young's_modulus_in_GPa": null}, "notes_on_the_results": {"notes": ["Elastic constants in GPa (atoms relaxed under strains of about 1%, x along a and y in the plane of a and b): C₁₁ = 27.3, C₁₂ = 5.7, C₁₃ = 0.0, C₃₃ = 0.2, C₄₄ = 0.1, C₁₄ = 0.0.", "Hill's mean would give a bulk modulus of 3.8 GPa and a shear modulus of 2.8 GPa. Those may be far off, and don't count as results, since the strain ε₃ costs too little to tell whether the crystal is mechanically stable."], "on_the_method": {"caveats": ["Its layers, chains or molecules are all but unbound in this functional, so its volume probably depends on where the relaxation stopped."]}}, "run_times": {"this_calculation": ["Our DFT code, BLYP relaxation in a fixed cell for the elastic constants, 4 runs (2 atoms, 121 k-points): from 6 s (cell with vacuum, 3 steps) to 8 s (4 steps) on 4 vCPUs (Intel Xeon), summing to 30 s."]}}